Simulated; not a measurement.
{"formula": "ZrTi2O", "space_group": "Cmmm", "property": "pair of antisites", "of": {"defect": "Ti and Zr on each other's sites", "charge": 0}, "method": {"name": "r²SCAN supercell, relaxed in a fixed cell", "program": "dft", "known_error": "It wasn't checked against measurement; in our tests larger cells changed it by up to 0.52 eV, and may change it by more where the two atoms aren't neighbours or leave their sites."}, "notes": ["Two nearby atoms of unlike elements, from among Ti and Zr, were exchanged in a supercell of 48 atoms that repeats every 9.3 Å, and all atoms were relaxed in the fixed cell."], "caution": "The crystal's structure or ground state is in some doubt; see the notes after the results.", "values": {"energy_to_exchange_two_nearby_atoms_eV": 0.54}, "structure": {"cell": {"a": 4.664, "b": 8.401, "c": 3.022}, "sites": [["Zr", "2a", 0, 0, 0], ["Ti", "4j", 0, 0.3293, 0.5], ["O", "2b", 0.5, 0, 0]], "relaxed_in": "r²SCAN", "starting_structure": "a calculated one from the Materials Project"}, "ground_state": {"method": "r²SCAN", "program": "dft", "energy_above_hull_meV_per_atom": 0, "magnetic_order": "none"}, "notes_on_the_results": {"notes": ["The cheapest pair is Ti–Zr (3.15 Å), whose exchange takes 0.54 eV.", "The mean distance to the atoms that were nearest to each site goes from 2.08 to 2.20 Å with Zr on Ti's site (2 O) and from 2.33 to 2.30 Å with Ti on Zr's site (2 O).", "A learned potential (PET-OMat) gave DFT its first guesses, and found no other low minimum by pushing the atoms around this pair, leaving aside any in which it goes back. Also relaxed: Ti–Zr (3.13 Å), 0.03 eV higher.", "The remaining notes are on the crystal's structure and ground state.", "Learned potentials relaxed some other structures of this formula and put them higher, and DFT didn't calculate them, so one may still be lower."]}, "run_times": {"this_property": ["The learned potential PET-OMat, relaxations of a supercell with an antisite pair (48 atoms, 2 defect positions): 22 s on 16 vCPUs (AMD EPYC).", "r²SCAN relaxation in a fixed cell, 3 runs (48 atoms, 3×3×3 k-mesh, 4 steps): 33 to 39 s each on 16 vCPUs (AMD EPYC), summing to 1.8 min.", "r²SCAN single point, 6 runs (48 atoms): from 59 s (3×3×3 k-mesh, spin-polarised) to 4.5 min (240 k-points) on 16 vCPUs (AMD EPYC), summing to 12 min.", "r²SCAN single point, 2 runs (4 atoms): 3 s (324 k-points) and 17 s (2,880 k-points) on 4 vCPUs.", "Together these used 3.8 vCPU-hours.", "Its runs, timed or not, include those on the perfect crystal."]}}